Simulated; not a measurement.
{"formula": "La2RuB10", "space_group": "Pbam", "property": "plasma frequency and Fermi velocity", "method": {"name": "r²SCAN", "program": "The DFT code and BoltzTraP2 26.3.1", "known_error": "In our tests on 28 metals, its plasma frequencies missed the measured ones by 13% in the median and were mostly too high, most of all in the magnets Fe and FeSn, at 1.7 and 2.6 times the measured."}, "notes": ["BoltzTraP2 interpolated the bands from 336 irreducible k-points. The sums over the Fermi surface are at 300 K, without spin–orbit coupling. The plasma frequency is Drude's, unscreened. All electrons are taken to have one mean free path λ, which isn't calculated. Correlations that make electrons heavier are left out."], "values": {"plasma_frequency_eV": 2.16, "rms_fermi_velocity_1e5_m_per_s": 4.6, "resistivity_times_mean_free_path_1e-16_ohm_m2": 50.8, "lowest_plasma_frequency_eV": 1.93, "highest_plasma_frequency_eV": 2.49, "resistivity_times_mean_free_path_along_best_axis_1e-16_ohm_m2": 41.9, "resistivity_times_mean_free_path_along_worst_axis_1e-16_ohm_m2": 58.6}, "structure": {"cell": {"a": 5.795, "b": 11.536, "c": 4.244}, "sites": [["La", "4g", 0.2203, 0.3688, 0], ["Ru", "2b", 0, 0, 0.5], ["B", "4h", 0.059, 0.192, 0.5], ["B", "4h", 0.1207, 0.5428, 0.5], ["B", "4h", 0.1358, 0.697, 0.5], ["B", "8i", 0.2208, 0.1178, 0.2027]], "relaxed_in": "r²SCAN", "starting_structure": "a calculated one from the Alexandria database"}, "ground_state": {"method": "r²SCAN", "program": "dft", "energy_above_hull_meV_per_atom": 0, "magnetic_order": "none"}, "notes_on_the_results": {"notes": ["The plasma frequency is 2.49 eV along c, 2.03 along b and 1.93 along a, with a root mean square of 2.16. On their own k-mesh, these sums have 0.092 states per eV and atom at the Fermi level.", "The resistivity times λ is 41.9 × 10⁻¹⁶ Ω m² along c, 55.2 along b and 58.6 along a, with a harmonic mean of 50.8."]}, "run_times": {"this_property": ["r²SCAN single point with band energies, 5 runs (26 atoms, 180 k-points): from 14 s (bands at 56 k-points) to 29 s (bands at 336 k-points) on 16 vCPUs (AMD EPYC), summing to 1.9 min.", "BoltzTraP2, band interpolation and Boltzmann transport, 3 runs (26 atoms): from 3 s (5 bands, 56 irreducible k-points) to 4 s (5 bands, 336 irreducible k-points) on 4 vCPUs (AMD EPYC), summing to 11 s.", "Together these used 32 vCPU-minutes."]}}